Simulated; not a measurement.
{"formula": "Cs2SrP2O6", "space_group": "R-3m", "property": "spin–orbit splittings at the band edges", "method": {"name": "r²SCAN with spin–orbit coupling", "program": "dft", "known_error": "In our tests on 11 semiconductors with no atom heavier than tellurium, r²SCAN's split-off energies were typically 5% under the measured ones (in Carrier and Wei, arXiv:cond-mat/0403409), while its gaps are usually too narrow, and its spin splittings have had only one test against measurement (Sakano et al., arXiv:1205.3005)."}, "notes": ["The bands, and so the gap, were made self-consistent with spin–orbit coupling, with no atom moved.", "The crystal has an inversion, which with time reversal keeps every level twofold, so no band's spins are split.", "Coordinates of k are in the reciprocal axes of the conventional cell.", "The remaining notes are on the crystal's structure and ground state.", "The gap in r²SCAN is typically 20 to 30% too narrow, by our tests."], "values": {"r²SCAN_gap_without_the_coupling_eV": 5.57, "r²SCAN_gap_with_the_coupling_eV": 5.57, "valence_top_at": "zone-boundary point k = (0, 0, 1.5)", "conduction_bottom_at": "Γ", "valence_spin_splitting_meV": 0, "valence_spin_splitting_coefficient_α_eV_Å": 0, "conduction_spin_splitting_meV": 0, "conduction_spin_splitting_coefficient_α_eV_Å": 0}, "structure": {"cell": {"a": 6.184, "c": 17.592}, "sites": [["Cs", "6c", 0, 0, 0.2292], ["Sr", "3a", 0, 0, 0], ["P", "6c", 0, 0, 0.4373], ["O", "18h", 0.1375, 0.8625, 0.5877]], "relaxed_in": "r²SCAN", "starting_structure": "a calculated one from the Alexandria database"}, "ground_state": {"method": "r²SCAN", "program": "dft", "energy_above_hull_meV_per_atom": 0, "magnetic_order": "none"}, "notes_on_the_results": {"notes": ["Without the coupling, neither edge is a threefold level that lies clear of the other bands, so no split-off energy is given."]}, "run_times": {"this_property": ["r²SCAN+SOC single point with band energies (11 atoms, 4×4×4 k-mesh, with a search for the band edges over many further k-points): 6 s on 16 vCPUs (AMD EPYC)."]}}